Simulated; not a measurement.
{"molecule": "LaCl2(OSiMe3)", "what": "How dichloro(trimethylsiloxo)lanthanum ionises, takes up an electron and breaks into ions, in the gas", "formula": "C3H9Cl2LaOSi", "ligands": {"OSiMe3": "trimethylsiloxo"}, "about": "Each species is calculated as one molecule in vacuum, in its lowest form found. Molecules are chosen to fill series, and some have never been made.", "series": ["The ions of MCl2(OSiMe3), in the gas", "The ions of LaCl2X, in the gas", "Ions by the loss of Cl from MCl2(OSiMe3), in the gas", "Ions by the loss of Cl from LaCl2X, in the gas", "Ions by the loss of OSiMe3 from MCl2(OSiMe3), in the gas", "Ions by the loss of X from LaCl2X, in the gas"], "method": {"program": "PySCF 2.15.1, with density fitting. Our own code converges most of its orbitals, by direct minimisation, moves the atoms, and does some of its sums in a faster order.", "structures": "Relaxed in ωB97X-D3(BJ) and def2-TZVP (def2-SVP on C and H past 12 atoms), with core potentials beyond Kr, and with diffuse s and p functions for an anion. Differences of its forces gave the harmonic vibrations. Hirshfeld's charges and spins rest on spherical, spin-restricted Hartree–Fock atoms in their ground configurations, with fractional fillings.", "search": "A neutral's shapes, conformers and spins were searched with the learned potential OrbMol-v2, and then with DFT. Each ion was relaxed in its likely spins, first in def2-SVP, from the neutral's structure, from forms that the potential proposed and, with up to 8 atoms, from stretched and bent ones. It's the lowest form that any start reached, even if its bonds changed. Other isomers weren't searched for, and may lie lower.", "energies": "Differences of single points on those structures, with all electrons and scalar relativity (X2C), in x2c-TZVPPall with diffuse s, p and d functions (on H, x2c-TZVPall with a diffuse s). Each electronic state is the lowest found in ωB97X-D3(BJ), and the other methods start from it. Open shells are unrestricted, and so is a singlet where that was found to lower it. The main method is ωB97M-V, whose VV10 term is added after convergence, and B2GP-PLYP is a double hybrid. Each species has the spin that is lowest in ωB97M-V, unless all three other functionals put another lower. PBE0, and r²SCAN more so, tend to spread a hole or an extra electron too widely, which makes such ions too stable. An anion counts only if it holds its electron, in ωB97M-V and at its own structure, since the energy of one that doesn't depends on the basis.", "CCSD(T)": "On BHandHLYP's determinant of the same state, in x2c-QZVPPall with diffuse s to f functions (on H, x2c-TZVPPall with diffuse s and p). The empty orbitals are cut to the natural ones with fillings over about 10⁻⁴, and MP2 adds the rest. The valence is correlated, with the outer core of groups 1 to 12 and the filled d shell of groups 13 and 14. It isn't extrapolated to a complete basis.", "shared_terms": "Every method's value includes the same spin–orbit shift, from two-component X2C with Boettger's screening, in a split-valence basis, with 30% exact and 70% non-collinear Slater exchange, whose spin part is scaled where a transition metal's spin would otherwise change. In tests that scaling itself lowered a state by up to 0.14 eV (2% of an ionisation energy), and which states had it isn't recorded. The shift can also miss much of a degenerate level's lowering, which matters most in small radicals of heavy metals. Adiabatic values and thresholds are for 0 K, with the same unscaled zero-point energies. Vertical ones have none. An affinity is positive where the anion lies below the neutral.", "neutrals_whose_search_was_refined_in_PBE0-D3(BJ)_in_dft": ["LaCl2(OSiMe3)", "LaCl2", "OSiMe3"]}, "checks_against_measurements": ["On 24 measured vertical ionisation energies of transition metals' compounds (d⁰ and d¹⁰ halides and oxides, metallocenes and two carbonyls), ωB97M-V is off by a mean of 0.22 eV (2.3%), which passes the limit of 5% that was set beforehand, as do its trends. It had no case like this one, so this counts as unchecked.", "On 23 measured adiabatic ionisation energies of transition metals' compounds (small oxides, carbonyls, Cp compounds and three monofluorides), ωB97M-V is off by a mean of 0.22 eV (2.9%), which passes the limit of 5% that was set beforehand, as do its trends. It had no case like this one, so this counts as unchecked.", "On 36 measured adiabatic electron affinities of transition metals' compounds (mostly oxides and carbonyls, with only two halides), ωB97M-V is off by a mean of 0.20 eV (9.8%), which passes the limit of 12% that was set beforehand, as do its trends. It had no case like this one, so this counts as unchecked.", "On 14 measured vertical detachment energies (two thirds of them of metal halides' closed-shell anions), ωB97M-V is off by a mean of 0.13 eV (2.7%), but that is too few to judge. It gave no value for 1 more. Its mean signed error is -2.0%, and its largest is 0.22 eV. Its differences between related molecules are 17% off, and 5 of the 5 that are clearly not zero have the right sign. The other methods' mean errors are PBE0-D3(BJ) 11.1% on 14, r²SCAN-D4 15.0% on 14, B2GP-PLYP-D3(BJ) 5.4% on 14, CCSD(T) 1.2% on 14.", "On 16 measured thresholds of dissociative ionisation (of halomethanes, three hydrides and three carbonyls), ωB97M-V is off by a mean of 0.25 eV (2.1%), which passes the limit of 3% that was set beforehand, as do its trends. It had no case like this one, so this counts as unchecked.", "Vertical affinities and the other thresholds have no check of their own."], "check_of_the_search": "120 of these molecules, of up to 25 atoms, were drawn at random and calculated again from other starts, with twice the search. Of 63 main-group ones, 59 kept their ionisation energies and adiabatic affinity within 0.05 eV (about 0.5% of an ionisation energy), and in 1 a value changed by over 0.2 eV or only one search found the ion. Of 57 with a transition metal, 54 kept their ionisation energies and adiabatic affinity within 0.05 eV (about 0.5% of an ionisation energy), and in none a value changed by over 0.2 eV or only one search found the ion.", "check_in_a_second_code": "Psi4 1.11 repeated ωB97M-V's single points for 56 small molecules drawn at random, from its own first guess and with no search for the electronic state. Of 99 adiabatic ionisation energies and affinities, 88 agree within 0.02 eV (about 0.2% of an ionisation energy, or 1% of an affinity), and 9 differ by over 0.1 eV. In 8 of those Psi4's total energies are the higher, as they would be if it stopped in a higher state. The median difference is 0.3 meV. ", "ionisation": {"vertical_ionisation_energy": {"eV": {"ωB97M-V": 10.06, "PBE0-D3(BJ)": 9.58, "r²SCAN-D4": 9.2, "B2GP-PLYP-D3(BJ)": 10.09, "CCSD(T)": 10.22}, "agreement": "They agree on its sign, and span 1.02 eV (10% of ωB97M-V's).", "of_which_eV": {"spin–orbit": 0.0}}, "adiabatic_ionisation_energy": {"eV": {"ωB97M-V": 8.97, "PBE0-D3(BJ)": 8.81, "r²SCAN-D4": 8.67, "B2GP-PLYP-D3(BJ)": 8.91, "CCSD(T)": 9.06}, "agreement": "They agree on its sign, and span 0.39 eV (4% of ωB97M-V's).", "of_which_eV": {"zero-point": -0.05, "spin–orbit": 0.0}}, "the_ion's_relaxation_from_the_neutral's_structure_in_ωB97M-V_eV": -1.03, "the_orbital_that_is_emptied_in_ωB97M-V": {"percent_on": {"C 2p": 46, "O 2p": 32, "Si 3p": 5, "H 1s": 4, "Cl 3p": 4}, "rms_radius_Å": 2.2, "without_that_electron_it_is_a": "doublet"}}, "attachment": {"vertical_electron_affinity": {"eV": {"ωB97M-V": 0.93, "PBE0-D3(BJ)": 1.08, "r²SCAN-D4": 1.1, "B2GP-PLYP-D3(BJ)": 1.06, "CCSD(T)": 1.1}, "agreement": "They agree on its sign, and span 0.17 eV (18% of ωB97M-V's).", "of_which_eV": {"spin–orbit": 0.0}}, "adiabatic_electron_affinity": {"eV": {"ωB97M-V": 1.06, "PBE0-D3(BJ)": 1.16, "r²SCAN-D4": 1.2, "B2GP-PLYP-D3(BJ)": 1.18, "CCSD(T)": 1.22}, "agreement": "They agree on its sign, and span 0.16 eV (15% of ωB97M-V's).", "of_which_eV": {"zero-point": 0.02, "spin–orbit": 0.0}}, "anion's_vertical_detachment_energy": {"eV": {"ωB97M-V": 1.23, "PBE0-D3(BJ)": 1.36, "r²SCAN-D4": 1.35, "B2GP-PLYP-D3(BJ)": 1.33, "CCSD(T)": 1.39}, "agreement": "They agree on its sign, and span 0.16 eV (13% of ωB97M-V's).", "of_which_eV": {"spin–orbit": 0.0}}, "the_ion's_relaxation_from_the_neutral's_structure_in_ωB97M-V_eV": -0.11, "the_extra_electron's_orbital_in_the_relaxed_anion_in_ωB97M-V": {"percent_on": {"La 6s": 45, "La 5d": 36, "beyond the free atoms' filled and partly filled shells": 16}, "rms_radius_Å": 2.5, "without_that_electron_it_is_a": "singlet"}}, "breaking": {"a_threshold_is": "The least energy that an electron has to bring, for two parts at rest in their lowest forms. An ion can appear later than that, since no barrier or rate of breaking is calculated, and attachment happens only at the molecule's resonances, which aren't calculated either. A negative threshold means that the step gives out energy. To break a bond into neutrals or an ion pair, an electron usually has to excite the molecule first, which can take several eV more than the energy given. Only the breaks that are listed were calculated, and another, such as one within a ligand or the loss of H2 or HX, may need less.", "breaks": [{"parts": [{"species": "LaCl(OSiMe3)", "name": "chloro(trimethylsiloxo)lanthanum", "spins": {"LaCl(OSiMe3)": "doublet"}, "notes": ["Its ions weren't calculated here."]}, {"species": "Cl", "name": "chlorine atom", "spins": {"Cl": "doublet", "Cl⁺": "triplet", "Cl⁻": "singlet"}, "in_ωB97M-V_eV": {"adiabatic ionisation energy": 12.99, "adiabatic electron affinity": 3.59}}], "thresholds": [{"bond dissociation energy at 0 K": "LaCl2(OSiMe3) → LaCl(OSiMe3) + Cl", "eV": {"ωB97M-V": 5.37, "PBE0-D3(BJ)": 5.2, "r²SCAN-D4": 5.23, "B2GP-PLYP-D3(BJ)": 5.22, "CCSD(T)": 5.24}, "agreement": "They agree on its sign, and span 0.17 eV (3% of ωB97M-V's).", "of_which_eV": {"zero-point": -0.03, "spin–orbit": -0.05}}, {"dissociative ionisation": "e⁻ + LaCl2(OSiMe3) → LaCl(OSiMe3) + Cl⁺ + 2 e⁻", "eV": {"ωB97M-V": 18.36, "PBE0-D3(BJ)": 18.18, "r²SCAN-D4": 18.26, "B2GP-PLYP-D3(BJ)": 18.11, "CCSD(T)": 18.14}, "agreement": "They agree on its sign, and span 0.25 eV (1% of ωB97M-V's).", "of_which_eV": {"zero-point": -0.03, "spin–orbit": -0.03}, "dissociation_energy_of_LaCl2(OSiMe3)⁺_into_these_in_ωB97M-V_eV": 9.39}, {"dissociative attachment": "e⁻ + LaCl2(OSiMe3) → LaCl(OSiMe3) + Cl⁻", "eV": {"ωB97M-V": 1.79, "PBE0-D3(BJ)": 1.68, "r²SCAN-D4": 1.66, "B2GP-PLYP-D3(BJ)": 1.71, "CCSD(T)": 1.72}, "agreement": "They agree on its sign, and span 0.13 eV (7% of ωB97M-V's).", "of_which_eV": {"zero-point": -0.03, "spin–orbit": -0.01}, "dissociation_energy_of_LaCl2(OSiMe3)⁻_into_these_in_ωB97M-V_eV": 2.85}]}, {"parts": [{"species": "LaCl2", "name": "lanthanum dichloride", "spins": {"LaCl2": "doublet", "LaCl2⁺": "singlet", "LaCl2⁻": "singlet"}, "in_ωB97M-V_eV": {"adiabatic ionisation energy": 5.86, "adiabatic electron affinity": 1.28}}, {"species": "OSiMe3", "name": "trimethylsiloxyl radical", "spins": {"OSiMe3": "doublet", "OSiMe3⁺": "singlet", "OSiMe3⁻": "singlet"}, "in_ωB97M-V_eV": {"adiabatic ionisation energy, to OSiMe3⁺ (rearranged)": 5.95, "adiabatic electron affinity": 2.89}, "notes": ["OSiMe3⁺ has 1 stretched or broken Si–C bond (2.78 Å) and 1 new C–O contact at a bonding distance (1.45 Å).", "In the search's def2-SVP, the lowest form with the neutral's bonds is a triplet 3.8 eV higher, which may not be a minimum."]}], "thresholds": [{"bond dissociation energy at 0 K": "LaCl2(OSiMe3) → LaCl2 + OSiMe3", "eV": {"ωB97M-V": 5.82, "PBE0-D3(BJ)": 5.56, "r²SCAN-D4": 5.51, "B2GP-PLYP-D3(BJ)": 5.78, "CCSD(T)": 5.88}, "agreement": "They agree on its sign, and span 0.37 eV (6% of ωB97M-V's).", "of_which_eV": {"zero-point": -0.06, "spin–orbit": 0.0}}, {"dissociative ionisation": "e⁻ + LaCl2(OSiMe3) → LaCl2⁺ + OSiMe3 + 2 e⁻", "eV": {"ωB97M-V": 11.67, "PBE0-D3(BJ)": 11.5, "r²SCAN-D4": 11.44, "B2GP-PLYP-D3(BJ)": 11.74, "CCSD(T)": 11.81}, "agreement": "They agree on its sign, and span 0.37 eV (3% of ωB97M-V's).", "of_which_eV": {"zero-point": -0.05, "spin–orbit": 0.0}, "dissociation_energy_of_LaCl2(OSiMe3)⁺_into_these_in_ωB97M-V_eV": 2.7}, {"dissociative ionisation": "e⁻ + LaCl2(OSiMe3) → LaCl2 + OSiMe3⁺ (rearranged) + 2 e⁻", "eV": {"ωB97M-V": 11.77, "PBE0-D3(BJ)": 11.6, "r²SCAN-D4": 11.65, "B2GP-PLYP-D3(BJ)": 11.68, "CCSD(T)": 11.88}, "agreement": "They agree on its sign, and span 0.28 eV (2% of ωB97M-V's).", "of_which_eV": {"zero-point": 0.04, "spin–orbit": 0.0}, "dissociation_energy_of_LaCl2(OSiMe3)⁺_into_these_in_ωB97M-V_eV": 2.79}, {"dissociative attachment": "e⁻ + LaCl2(OSiMe3) → LaCl2⁻ + OSiMe3", "eV": {"ωB97M-V": 4.53, "PBE0-D3(BJ)": 4.44, "r²SCAN-D4": 4.32, "B2GP-PLYP-D3(BJ)": 4.52, "CCSD(T)": 4.42}, "agreement": "They agree on its sign, and span 0.21 eV (5% of ωB97M-V's).", "of_which_eV": {"zero-point": -0.07, "spin–orbit": -0.01}, "dissociation_energy_of_LaCl2(OSiMe3)⁻_into_these_in_ωB97M-V_eV": 5.6}, {"dissociative attachment": "e⁻ + LaCl2(OSiMe3) → LaCl2 + OSiMe3⁻", "eV": {"ωB97M-V": 2.92, "PBE0-D3(BJ)": 2.83, "r²SCAN-D4": 2.74, "B2GP-PLYP-D3(BJ)": 2.82, "CCSD(T)": 2.82}, "agreement": "They agree on its sign, and span 0.18 eV (6% of ωB97M-V's).", "of_which_eV": {"zero-point": -0.08, "spin–orbit": 0.0}, "dissociation_energy_of_LaCl2(OSiMe3)⁻_into_these_in_ωB97M-V_eV": 3.98}, {"ion pair": "e⁻ + LaCl2(OSiMe3) → LaCl2⁺ + OSiMe3⁻ + e⁻", "eV": {"ωB97M-V": 8.78, "PBE0-D3(BJ)": 8.76, "r²SCAN-D4": 8.67, "B2GP-PLYP-D3(BJ)": 8.78, "CCSD(T)": 8.76}, "agreement": "They agree on its sign, and span 0.11 eV (1% of ωB97M-V's).", "of_which_eV": {"zero-point": -0.07, "spin–orbit": 0.0}}]}], "notes": ["Some or all of the channels that give an ion of LaCl(OSiMe3) are missing here, and they may need much less than those given."]}, "structures": [{"species": "LaCl2(OSiMe3)", "spin": "singlet", "in_ωB97X-D3(BJ)": {"parts": [{"part": "La", "count": 1, "Hirshfeld_charge_e": 1.01}, {"part": "Cl", "count": 2, "distances_Å": {"La–Cl": 2.619}, "Hirshfeld_charge_e": -0.35}, {"part": "OSiMe3", "count": 1, "distances_Å": {"La–O": 2.145}, "Hirshfeld_charge_e": -0.31}], "angles_degrees": {"Cl–La–Cl": [121], "Cl–La–O": [114, 115]}, "zero_point_energy_eV": 3.189, "atoms_Å": "La 0.000 0.000 0.000; Cl -0.295 2.075 1.571; Cl -1.121 -2.299 0.573; C 4.514 -0.728 0.106; Si 3.506 -0.228 -1.386; C 3.688 -1.506 -2.737; C 4.072 1.443 -2.005; O 1.920 -0.129 -0.948; H 4.190 -1.708 0.495; H 5.584 -0.806 -0.147; H 4.416 0.011 0.918; H 3.349 -2.496 -2.391; H 3.092 -1.234 -3.624; H 4.739 -1.601 -3.055; H 3.483 1.762 -2.880; H 3.960 2.211 -1.222; H 5.132 1.418 -2.305"}}, {"species": "LaCl2(OSiMe3)⁺", "spin": "doublet", "⟨S²⟩_in_ωB97M-V": 0.75, "starts_relaxed": {"by the learned potential": 26, "by DFT": 3}, "in_ωB97X-D3(BJ)": {"parts": [{"part": "La", "count": 1, "Hirshfeld_charge_e": 1.08, "Hirshfeld_spin": 0.0}, {"part": "Cl", "count": 1, "distances_Å": {"La–Cl": 2.575}, "Hirshfeld_charge_e": -0.28, "Hirshfeld_spin": 0.0}, {"part": "Cl", "count": 1, "distances_Å": {"La–Cl": 2.552}, "Hirshfeld_charge_e": -0.27, "Hirshfeld_spin": 0.0}, {"part": "OSiMe3", "count": 1, "distances_Å": {"La–O": 2.247}, "Hirshfeld_charge_e": 0.47, "Hirshfeld_spin": 0.99}], "angles_degrees": {"Cl–La–Cl": [109], "Cl–La–O": [93, 99]}, "zero_point_energy_eV": 3.136, "atoms_Å": "La 0.000 0.000 0.000; Cl 1.340 1.974 0.969; Cl 0.310 -2.051 1.486; C 3.848 -1.224 0.098; Si 3.114 -0.771 -1.528; C 3.853 -1.479 -3.058; C 3.875 1.297 -1.683; O 1.559 -0.462 -1.551; H 3.472 -2.226 0.370; H 4.946 -1.267 0.048; H 3.547 -0.526 0.894; H 3.595 -2.553 -3.083; H 3.446 -1.011 -3.966; H 4.950 -1.394 -3.056; H 3.484 1.571 -2.669; H 3.370 1.711 -0.801; H 4.948 1.081 -1.610"}}, {"species": "LaCl2(OSiMe3)⁻", "spin": "doublet", "⟨S²⟩_in_ωB97M-V": 0.75, "starts_relaxed": {"by the learned potential": 26, "by DFT": 3}, "in_ωB97X-D3(BJ)": {"parts": [{"part": "La", "count": 1, "Hirshfeld_charge_e": 0.31, "Hirshfeld_spin": 0.94}, {"part": "Cl", "count": 2, "distances_Å": {"La–Cl": 2.683}, "Hirshfeld_charge_e": -0.43, "Hirshfeld_spin": 0.01}, {"part": "OSiMe3", "count": 1, "distances_Å": {"La–O": 2.216}, "Hirshfeld_charge_e": -0.46, "Hirshfeld_spin": 0.03}], "angles_degrees": {"Cl–La–Cl": [115], "Cl–La–O": [111]}, "zero_point_energy_eV": 3.169, "atoms_Å": "La 0.000 0.000 0.000; Cl -2.144 1.592 0.266; Cl -0.452 -2.610 0.433; C 0.371 -0.166 -4.751; Si 1.539 0.548 -3.461; C 3.214 -0.282 -3.668; C 1.749 2.383 -3.819; O 0.961 0.312 -1.972; H 0.230 -1.248 -4.589; H -0.619 0.314 -4.685; H 0.756 -0.019 -5.774; H 3.132 -1.367 -3.491; H 3.938 0.122 -2.941; H 3.620 -0.128 -4.682; H 0.783 2.908 -3.730; H 2.447 2.841 -3.100; H 2.141 2.554 -4.836"}}], "run_times": ["ωB97X-D3(BJ) relaxations of a neutral species, with its vibrations, and its single points in four functionals and with spin–orbit coupling, and its ions at that structure, its Hartree–Fock orbitals and its dipole in small fields, in PySCF (17 atoms): 1,362 s on 8 vCPUs (AMD EPYC).", "CCSD(T) in a quadruple-zeta basis, in PySCF, 3 runs (16 to 17 atoms): 1,317 to 9,148 s each on 32 vCPUs (AMD EPYC).", "CCSD(T) in a quadruple-zeta basis, in PySCF, with no result as it ran out of memory, 4 runs: 3,606 to 8,638 s each on 32 vCPUs (AMD EPYC, Intel Xeon).", "CCSD(T) in a quadruple-zeta basis, in PySCF, 4 runs (17 atoms): 11,388 to 14,136 s each on 60 vCPUs (AMD EPYC, Intel Xeon).", "search over the ions' shapes, conformers and spins, with the learned potential OrbMol-v2, 3 runs (3 to 17 atoms): 16 to 112 s each on 4 vCPUs (AMD EPYC).", "ωB97X-D3(BJ) relaxations of a cation, with its vibrations, and its single points in four functionals and with spin–orbit coupling, in PySCF (17 atoms): 1,982 s on 8 vCPUs (Intel Xeon).", "ωB97X-D3(BJ) relaxations of an anion, with its vibrations, and its single points in four functionals and with spin–orbit coupling, in PySCF (17 atoms): 3,361 s on 8 vCPUs (AMD EPYC).", "search over shapes, conformers and spins, with the learned potential OrbMol-v2 (16 atoms): 35 s on 4 vCPUs (AMD EPYC).", "ωB97X-D3(BJ) relaxations of a neutral species, with its vibrations, and its single points in four functionals and with spin–orbit coupling, in PySCF (16 atoms): 1,168 s on 8 vCPUs (AMD EPYC).", "ωB97X-D3(BJ) relaxations of a neutral species, with its vibrations, and its single points in four functionals and with spin–orbit coupling, and its ions at that structure, its Hartree–Fock orbitals and its dipole in small fields, in PySCF, 3 runs (1 to 14 atoms): 20 to 1,105 s each on 4 vCPUs (AMD EPYC).", "CCSD(T) in a quadruple-zeta basis, in PySCF, 3 runs (1 atoms): 6 to 10 s each on 4 vCPUs (AMD EPYC).", "ωB97X-D3(BJ) relaxations of a cation, with its vibrations, and its single points in four functionals and with spin–orbit coupling, in PySCF, 3 runs (1 to 14 atoms): 14 to 470 s each on 4 vCPUs (AMD EPYC).", "ωB97X-D3(BJ) relaxations of an anion, with its vibrations, and its single points in four functionals and with spin–orbit coupling, in PySCF, 3 runs (1 to 14 atoms): 13 to 654 s each on 4 vCPUs (AMD EPYC).", "CCSD(T) in a quadruple-zeta basis, in PySCF, 9 runs (3 to 14 atoms): 60 to 864 s each on 8 vCPUs (AMD EPYC)."]}